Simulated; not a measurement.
{"formula": "Rb2MnPo2S6", "space_group": "P6_3/mcm", "property": "Bader charges", "method": {"name": "r²SCAN+rVV10, with Bader's analysis of the density", "program": "our DFT code", "known_error": "In our tests on over 100 crystals, our DFT code's and VASP's mean charges of an element differed by 0.01 e in the median, and by about 0.3 e at most, in perchlorates, where our DFT code's match a calculation with all the electrons."}, "notes": ["A Bader charge is not an oxidation state: in a salt it's usually smaller, and in an alloy it also counts how the atoms share the space.", "Our own script averages the atoms' charges, and gives any maximum of the density on a bond between two like atoms of a non-metal or metalloid to those atoms.", "The values leave out spin–orbit coupling.", "The remaining notes are on the crystal's structure and ground state.", "Nearly all the compounds of Po from which the hull is built are copies of like elements' compounds, so a missing competing phase is likelier than usual.", "The ground state's two gaps alone don't show whether spin–orbit coupling has inverted the bands.", "Without spin–orbit coupling, the gap in r²SCAN+rVV10 of a compound of Pb, Bi or Po can be far wider than the real one, as it is in PbTe and Bi₂Te₃.", "With spin–orbit coupling a gap in r²SCAN+rVV10 is usually too narrow, unless the bands are inverted, so it needn't be nearer the real one than the gap without.", "r²SCAN+rVV10 can choose the wrong magnetic order, or give one to a crystal that really has none."], "caution": "The crystal's structure or ground state is in some doubt; see the notes after the results.", "structure": {"cell": {"a": 6.727, "c": 15.829}, "sites": [["Rb", "4c", "1/3", "2/3", 0.25], ["Mn", "2b", 0, 0, 0], ["Po", "4d", "1/3", "2/3", 0], ["S", "12k", 0.3194, 0, 0.095]], "relaxed_in": "r²SCAN+rVV10", "starting_structure": "a guess, made by putting other elements into another crystal's structure, with its cell estimated from like compounds, by learned potentials and a fit to DFT's volumes"}, "values": {"mean_charges_e": {"Rb": 0.82, "Mn": 1.29, "Po": 1.47, "S": -0.98}, "mean_basin_volumes_Å3": {"Rb": 28.3, "Mn": 11.9, "Po": 20.8, "S": 31.3}}, "ground_state": {"method": "r²SCAN+rVV10", "program": "our DFT code", "energy_above_hull_meV_per_atom": 1, "magnetic_order": "ferromagnetic", "kind_of_order_is_decided_in_this_method": false}, "notes_on_the_results": {"notes": ["The basins leave out 4% of the cell, where the density is under 0.001 electrons per bohr³.", "The remaining notes are on the crystal's structure and ground state.", "The crystal's relaxation began in space group P-3c1 with 22 atoms in the primitive cell, and ended within 0.03 Å of the higher symmetry of space group P6_3/mcm.", "The magnetic order is undecided, since the lowest states are too close to rank with confidence.", "The gap depends on the order: in r²SCAN+rVV10 and on the same k-points, another state, with opposed spins and no net moment, has a gap that is 0.08 eV wider."]}, "run_times": {"this_property": ["Our DFT code, r²SCAN+rVV10 single point with Bader charges (22 atoms, 72 k-points, spin-polarised): 43 s on 16 vCPUs (Intel Xeon)."]}}